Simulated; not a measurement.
{"formula": "Ru2Ir3", "space_group": "P2_1/m", "property": "electric field gradients and quadrupole couplings", "method": {"name": "r²SCAN", "program": "dft", "known_error": "These runs use's own PAW data, which differ from the ground state's."}, "notes": ["The gradients are for atoms at rest. Vzz is the tensor's principal value of largest size. A coupling is the size of eQVzz/h, for the isotope's tabulated quadrupole moment Q (Stone, IAEA, INDC(NDS)-0833, 2021). A site's number counts its element's sites in the structure's order.", "Spin–orbit coupling is left out, which can move the gradients at and beside Ir. In our tests it moved some heavy elements' by next to nothing, and Bi's in Bi₂Se₃ by over half."], "caution": "Some of these results are doubtful; see the notes after them.", "structure": {"cell": {"a": 4.72, "b": 4.329, "c": 7.217, "beta": 109.13}, "sites": [["Ru", "2e", 0.1655, 0.25, 0.5002], ["Ru", "2e", 0.7654, 0.25, 0.6966], ["Ir", "2e", 0.3661, 0.25, 0.8973], ["Ir", "2e", 0.5672, 0.25, 0.3038], ["Ir", "2e", 0.9687, 0.25, 0.1016]], "relaxed_in": "r²SCAN", "starting_structure": "a calculated one from the Alexandria database"}, "values": {"sites": {"Ru1": {"Vzz_1e21_V_per_m2": -0.82, "asymmetry": 0.18, "isotope": "101Ru", "quadrupole_coupling_size_MHz": 9.09, "highest_NQR_line_MHz": 2.71}, "Ru2": {"Vzz_1e21_V_per_m2": -0.6, "asymmetry": 0.49, "isotope": "101Ru", "quadrupole_coupling_size_MHz": 6.63, "highest_NQR_line_MHz": 1.91}, "Ir1": {"Vzz_1e21_V_per_m2": -0.74, "asymmetry": 0.05, "Vzz_axis": "along c", "isotope": "191Ir", "quadrupole_coupling_size_MHz": 14.6, "highest_NQR_line_MHz": 7.29}, "Ir2": {"Vzz_1e21_V_per_m2": 0.98, "asymmetry": 0.32, "Vzz_axis": "along c", "isotope": "191Ir", "quadrupole_coupling_size_MHz": 19.3, "highest_NQR_line_MHz": 9.82}, "Ir3": {"Vzz_1e21_V_per_m2": 1.31, "asymmetry": 0.4, "Vzz_axis": "at 54° to its shortest bond (to Ir)", "isotope": "191Ir", "quadrupole_coupling_size_MHz": 25.9, "highest_NQR_line_MHz": 13.3}}}, "ground_state": {"method": "r²SCAN", "program": "dft", "energy_above_hull_meV_per_atom": 29, "magnetic_order": "none"}, "notes_on_the_results": {"notes": ["At Ir1, a coarser mesh of k-points changes the gradient by 23%.", "At Ir2, a coarser mesh of k-points changes the gradient by 12%.", "At Ir3, a coarser mesh of k-points changes the gradient by 13%.", "By Löwdin's projections in the DFT code, Ir1's d orbitals hold 7.84 electrons, and dxy + dx²−y² − (dxz + dyz)/2 − dz² is −0.04, with z along the axis of Vzz; Ir2's d orbitals hold 7.81 electrons, and dxy + dx²−y² − (dxz + dyz)/2 − dz² is −0.02, with z along the axis of Vzz; Ir3's d orbitals hold 7.84 electrons, and dxy + dx²−y² − (dxz + dyz)/2 − dz² is −0.01, with z along the axis of Vzz. These counts move charge from anions to cations, so they compare only between sites with like neighbours, and to about 0.03 electron. A positive imbalance makes Vzz more positive, but uneven p orbitals, which aren't counted, often outweigh it.", "The gradient at Ir1, Ir2 and Ir3 is less sure than the known error says.", "At Ru1 and Ru2, a coarser mesh of k-points may change the gradient by up to a quarter, or by 0.04 × 10²¹ V/m² where it is small.", "The remaining notes are on the crystal's structure and ground state.", "Another structure of this formula, one from Alexandria in space group C2/c, lies 12 meV per atom below the crystal."]}, "run_times": {"this_property": ["r²SCAN single point with electric field gradients (10 atoms, 2,808 k-points): 41 s on 16 vCPUs (Intel Xeon).", "r²SCAN single point with electric field gradients on a coarser k-mesh as a check (10 atoms, 1,350 k-points): 83 s on 4 vCPUs (Intel Xeon).", "r²SCAN single point (10 atoms, 640 k-points): 11 s on 16 vCPUs (AMD EPYC).", "Together these used 19 vCPU-minutes."]}}